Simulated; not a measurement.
{"formula": "Ca3Mg7Rh4", "space_group": "C2/m", "property": "orbital make-up of the electronic states", "method": {"name": "r²SCAN, with Löwdin's projections of the states", "program": "our DFT code", "known_error": "In our tests on 61 crystals, our DFT code and VASP agreed within 0.05 eV on a centre and 1 point on a share nine times in ten, but another choice of orbitals often changes a share by 10 to 60% of itself, and typically moves a centre by 0.1 eV, or by 0.3 for an early metal's d and 0.7 for a metal's p."}, "notes": ["Our DFT code projects the states on free atoms' orbitals, made orthogonal by Löwdin's method, and our own script averages over energy, so counts and shares are approximate.", "A shell's centre is the mean energy of the middle 80% of its filled states, over all its element's atoms, and its marks are the means around their 10% and 90% points. Its count includes its share of the bonds, so a formally empty shell has one too.", "Energies are from the Fermi level, and states are counted down to −12 eV. A shell may have gaps between its marks, so its centre is a mean and needn't be a level. Weight in a distant band can pull a mark far out, and the centre too.", "Densities of states are of both spins, and are converged to about 5%, except beside narrow peaks and in dips. Those at the Fermi level are averaged over about 0.1 eV, so beside a steep edge they take in its tail.", "The empty d shell of Ca is projected on for the shares, and not for the counts.", "The d shell of Ca is wide enough to take in part of the neighbours' states, so its weight at the Fermi level can be too high."], "caution": "Some of these results are doubtful; see the notes after them.", "values": {"filled_shells": {"Rh 4d": {"electrons_per_atom": 9.1, "centre_eV": -1.82, "lower_mark_eV": -2.7, "upper_mark_eV": -1.1}}, "states_at_the_fermi_level_per_eV_per_atom": 0.35, "mean_states_per_eV_per_atom_in_ranges_from_the_fermi_level": {"−1.5 to 0 eV": 0.75, "−0.3 to 0 eV": 0.41, "0 to 0.3 eV": 0.36, "0 to 1.5 eV": 0.45}, "shares_at_the_fermi_level_percent": {"Rh 4d": 25, "Ca 3d": 15, "the rest": 60}, "states_at_the_fermi_level_per_eV_per_atom_of_its_element": {"Ca 3d": 0.25, "Rh 4d": 0.31}}, "structure": {"cell": {"a": 16.099, "b": 4.293, "c": 10.28, "beta": 124.77}, "sites": [["Ca", "2a", 0, 0, 0], ["Ca", "4i", 0.307, 0, 0.2927], ["Mg", "2c", 0, 0, 0.5], ["Mg", "4i", 0.1689, 0, 0.4215], ["Mg", "4i", 0.3139, 0, 0.9818], ["Mg", "4i", 0.4882, 0, 0.724], ["Rh", "4i", 0.1046, 0, 0.8117], ["Rh", "4i", 0.3276, 0, 0.7296]], "relaxed_in": "r²SCAN", "starting_structure": "a calculated one from the Alexandria database"}, "ground_state": {"method": "r²SCAN", "program": "our DFT code", "energy_above_hull_meV_per_atom": 52, "magnetic_order": "none"}, "notes_on_the_results": {"notes": ["Within 1.5 eV of the Fermi level the density of states, per eV and atom and averaged over about 0.1 eV, is highest (2.26) at −1.40 eV. It stays above half of that from −2.38 to −1.27 eV, which reaches beyond those 1.5 eV. Within 1.5 eV of the Fermi level it is lowest (0.34) at +0.05 eV.", "The rest of the states lies in shells that aren't named, such as most elements' outer s, or in no orbital, as between the atoms. At the Fermi level it is so large that the named shells are a poor description. Most metals' empty p shells aren't projected on, so their neighbours' counts and shares take in part of that weight."]}, "run_times": {"this_property": ["Our DFT code, r²SCAN single point with density of states, 2 runs (14 atoms, 9×9×9 k-mesh, 17×17×17 k-mesh for the density of states): 3.4 to 3.5 min each on 16 vCPUs (AMD EPYC).", "Of these, the runs added for the analysis of the shells (methods run: r²SCAN) used 55 vCPU-minutes.", "Of these, the runs added for the analysis of the Fermi level (methods run: r²SCAN) used 56 vCPU-minutes.", "A calculation may also rest on runs that weren't added for it."]}}